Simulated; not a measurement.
{"property": "capture of carriers at a defect's level", "host": "silicon", "formula": "Si", "space_group": "Fd-3m", "defect": "Ta on a site of Si", "symbol": "Ta_Si", "level": "(+1/0)", "series": ["Capture at the levels of Ta_Si in silicon", "Capture at the (+1/0) level of Ta_Si in silicon, alone and with a neighbouring defect", "Capture at the (+1/0) level of defects on a site of Si in silicon", "Capture at the (+1/0) level of Ta on a group-IV site, in several hosts"], "method": "Every value is calculated by DFT, and not measured, in our plane-wave PAW DFT code. Each is under its method's name: the screened hybrid HSE06; DD-r²SCAN, which is r²SCAN with a share of 1/ε∞ = 0.089 of unscreened exact exchange; the middle-range hybrid HISS; or plain r²SCAN, whose gap is too narrow. The cell has 216 sites, on r²SCAN's lattice, with a shifted 2×2×2 k-mesh and smooth cutoffs centred on 300 eV (HSE06 and HISS) and 330 eV (DD-r²SCAN and r²SCAN). Each charge's start came from a search of many sites, shapes and spins in r²SCAN and HSE06. HSE06 relaxed those starts. To find two states that a downhill path joins, one charge's structure is then given the other charge and relaxed. Each method relaxed both states at those spins, and followed each along the line through the minima, with closed shells kept unpolarised. Lower electronic states were searched for at both minima's structures, and not at the other points. The points take a looser SCF tolerance than the default, which moved a test's energy by under 0.2 meV. Where the carrier leaves its orbital on the defect, the difference of the two curves is extended as a straight line. Levels have Kumagai and Oba's correction (Phys. Rev. B 89, 195205), and count from that method's own band edges. Cross-sections follow Alkauskas, Yan and Van de Walle (Phys. Rev. B 90, 075202), on each method's anharmonic curves. All take HSE06's electron–phonon coupling with the bands within 26 meV of the edge, uncorrected for the cell's charge, and a point charge's Sommerfeld factor at HSE06's harmonic mean mass. That analysis is by our own code. There is no spin–orbit coupling, dispersion term, vibrational entropy or narrowing of the gap by vibrations.", "lab_check": {"result": "This kind missed most of the marks that were set before it was compared with measurements. Only its levels passed. The figures are HSE06's, mostly for Si, Ge and GaN, and no gate oxide or silicon nitride was checked.", "levels": "Passed in HSE06 and DD-r²SCAN, and missed in the other two. 55 of 57 were found, and missed by 0.13 eV on average (10% of the gap), and by up to 0.67. DD-r²SCAN's missed by 0.13, HISS's by 0.18 and r²SCAN's by 0.28. Differences within a host missed by 0.14 eV, which is 90% of their mean size, though those over 0.2 eV had the right sign in 93% of pairs. The only three in oxides (Ga₂O₃ and ZnO) were all about 0.4 eV too shallow (34 to 71% of their depth). HSE06's gaps of GaN and AlN are 8% too narrow, and the other hybrids' 5 to 16% too wide. Oxides' gaps may be further off.", "relaxation_energies": "Missed. 20 were too large by 0.17 eV on average (53% of the measured mean), as an offset and not a factor, and the other hybrids' were larger still. In GaN about 0.07 eV of that comes from how the measured ones are defined. Changes within a host were good to 28%, and those over 0.1 eV had the right sign in 96% of pairs. Ten phonon energies were 37% too low, largely as they leave out the ions beyond the cell.", "light": "Missed. All 16 energies were too low, by 0.45 eV on average (17%; DD-r²SCAN's missed by 12% and HISS's by 11%) and by up to 1.3 in ZnO, though changes over 0.2 eV within a host all had the right sign. Ten widths in GaN were within 11% on average, but their order was unreliable.", "cross_sections": "Missed badly. 30 of 44 got a value. The 16 that release under three times their relaxation energy were off by a median factor of 10, and by up to 10⁵. The other 14 were off by a median factor of about 6,000, and by up to 10¹⁰ or more, nearly all too low, as were all 7 at attractive centres.", "barriers": "Missed. The cross-sections' own had a value for only 11, which missed by 0.02 eV on average, or as much as their size. Of the 16 classical barriers on the curves, 8 were under 0.1 eV, and the rest were 0.12 to 2.3 eV. So a high barrier or a small cross-section here doesn't show that the real capture is slow."}, "known_error": "A random sample, of 69 levels of 25 defects, was repeated in HSE06 in a cell about twice as large, at one k-point. In gaps over 2 eV the levels moved by 0.3% of the gap on average, the relaxation energies by 1.5% of their mean and the barriers by 5% of theirs. In narrower gaps those were 1.3%, 7% and 27%, the last mostly in a few cases. Cross-sections typically moved under twofold, but at worst by over 10⁵ (in Ge). By the later, fuller set of those repeats, about one in nine distances between the minima, and one in seven Huang–Rhys factors, moved by 10% or more. Searching 26 crossings in all coordinates changed their barriers by about 20% of their mean, and lowered 5 by over 0.1 eV. In a small cell, VASP's HSE06 repeated 172 sums of the two relaxation energies to 0.3% of their mean in the wider gaps, and to 0.5% in the narrower. In one more it ended in another electronic state, and was 55% higher. A barrier that rests on an extended curve is rough. Searching 47 defects again, with three times the random moves, found a state that was over 0.1 eV lower at 5 of their 154 stable charges (3%), all in oxides.", "definitions": "Q is the mass-weighted distance along the straight line from the higher charge's minimum (x = 0) to the lower's (x = 1). A charge's relaxation energy is its energy at the other's structure above its own minimum. Its phonon energy is from the cell's curvature along Q about that minimum, and its Huang–Rhys factor counts the phonons in its relaxation. A barrier on the curves is the least classical energy at which the two states meet, with the carrier at its band's edge. Tunnelling or a crossing off the line can make a real activation energy far lower, and a repulsive centre's field adds to it. Marcus's is (released − λ)²/4λ, for the mean relaxation energy λ, where the two are within twofold. A capture is inverted if it releases more than the final charge's relaxation energy. Light's energies are vertical ones, between the level and that band's edge. They're given where they lie in the gap and both charges keep the carrier on the defect, and don't show that it glows. A width is at half height, for a Gaussian. It takes one vibration along the line for all those in the cell, and so is narrower than they would give wherever soft and stiff ones both take part. A cross-section is for direct capture by many phonons alone, into one final structure, and is the coefficient over √(3kT/m), with the density-of-states mass. It leaves out capture through excited or hydrogen-like states, other vibrations, Auger capture and light, so a real one can be far larger. The carrier is taken to be in its band, though many oxides trap holes by themselves. A host's atom between the sites, with an empty site beside it, has sometimes just swung aside by about 1 Å, with its bonds whole. A small v is a vacancy.", "notes_with_values_in_HSE06_unless_they_name_another_method": ["Some of these results are doubtful; see the notes after them."], "band_gap_eV": {"HSE06": 1.14, "DD-r²SCAN": 1.15, "HISS": 1.42, "r²SCAN": 0.77}, "level_above_valence_band_eV": {"HSE06": 0.35, "DD-r²SCAN": 0.28, "HISS": 0.29, "r²SCAN": 0.15}, "distance_between_the_minima_u½Å": {"HSE06": 11.85, "DD-r²SCAN": 11.57, "HISS": 10.92, "r²SCAN": 11.7}, "longest_move_of_an_atom_Å": {"HSE06": 0.8, "DD-r²SCAN": 0.78, "HISS": 0.74, "r²SCAN": 0.79}, "states": [{"charge": 1, "net_spin_μB": 0, "structure_in_HSE06": "One Ta lies 0.82 Å from a 4-fold site of Si, with 7 Si at 2.46 to 3.15 Å.", "relaxation_energy_eV": {"HSE06": 0.13, "DD-r²SCAN": 0.08, "r²SCAN": 0.1}, "phonon_energy_meV": {"HSE06": 12, "DD-r²SCAN": 12, "r²SCAN": 12}, "Huang_Rhys_factor": {"HSE06": 11.0, "DD-r²SCAN": 6.8, "r²SCAN": 8.8}}, {"charge": 0, "net_spin_μB": 1, "structure_in_HSE06": "One Ta lies on a 4-fold site of Si, with 4 Si at 2.51 Å.", "relaxation_energy_eV": {"HSE06": 0.51, "DD-r²SCAN": 0.54, "HISS": 0.71, "r²SCAN": 0.47}, "phonon_energy_meV": {"HSE06": 12, "DD-r²SCAN": 12, "r²SCAN": 11}, "Huang_Rhys_factor": {"HSE06": 43.0, "DD-r²SCAN": 46.0, "r²SCAN": 41.0}}], "electron_capture": {"reaction": "Ta_Si(+1) + e⁻ → Ta_Si(0)", "centre": "attractive", "energy_released_eV": {"HSE06": 0.79, "DD-r²SCAN": 0.87, "HISS": 1.13, "r²SCAN": 0.62}, "barrier_on_the_curves_eV": {"HSE06": "not found, as the level stops moving", "DD-r²SCAN": "not found, as the level stops moving", "r²SCAN": "not found, as the level stops moving"}, "emitted_light_eV": {"HSE06": 0.28, "DD-r²SCAN": 0.33, "HISS": 0.41, "r²SCAN": 0.15}, "its_width_at_0_K_eV": {"DD-r²SCAN": 0.03, "r²SCAN": 0.03}, "absorbed_light_that_frees_the_carrier_eV": {"HSE06": 0.92, "DD-r²SCAN": 0.95, "r²SCAN": 0.72}, "no_cross_section": "No usable electron–phonon coupling was obtained."}, "hole_capture": {"reaction": "Ta_Si(0) + h⁺ → Ta_Si(+1)", "centre": "neutral", "energy_released_eV": {"HSE06": 0.35, "DD-r²SCAN": 0.28, "HISS": 0.29, "r²SCAN": 0.15}, "barrier_on_the_curves_eV": {"HSE06": "not found, as the level stops moving", "DD-r²SCAN": "not found, as the level stops moving", "r²SCAN": "not found, as the level stops moving"}, "emitted_light_eV": {"HSE06": 0.22, "DD-r²SCAN": 0.2}, "absorbed_light_that_frees_the_carrier_eV": {"HSE06": 0.86, "DD-r²SCAN": 0.82, "HISS": 1.0, "r²SCAN": 0.62}, "no_cross_section": "The curves give none."}, "agreement_between_methods": {"the_level_lies": {"in the gap's lower half": "HSE06, DD-r²SCAN, HISS and r²SCAN"}, "the_electron's_capture_is": {"inverted": "HSE06, DD-r²SCAN and r²SCAN"}, "the_hole's_capture_is": {"inverted": "HSE06, DD-r²SCAN and r²SCAN"}, "range_of_λ_among_the_hybrids_as_percent_of_its_mean": 4}, "atoms_in_HSE06": {"orbital_that_takes_the_carrier": "By Löwdin's projections at x = 0.43 and one k-point, which can make like atoms differ, it has 67% on Ta1 (mostly d), and 4% on the half of the atoms that is furthest from the defect.", "bonds_and_near_distances_that_change_most_Å_from_+1_to_0": ["Si7–Ta1 3.154 → 3.903", "Si5–Ta1 3.153 → 3.902", "Si6–Ta1 3.154 → 3.873", "Si4–Ta1 2.745 → 2.509", "Si7–Si1 2.434 → 2.347", "Si2–Si5 2.434 → 2.347"], "columns": "atom | place at x = 0, in Å from the defect's middle | move to x = 1, in Å | moments at x = 0 and 1, in μB", "nearest_atoms": ["Ta1 | 0.00 0.00 0.00 | -0.46 -0.46 0.46 | 0.00 0.70", "Si1 | -2.10 0.91 -0.91 | 0.19 0.09 -0.07 | 0.00 0.03", "Si2 | 0.91 0.91 2.10 | 0.07 0.09 -0.19 | 0.00 0.03", "Si3 | 0.91 -2.10 -0.91 | 0.07 0.17 -0.07 | 0.00 0.03", "Si4 | -1.58 -1.58 1.58 | -0.32 -0.34 0.32 | 0.00 0.03", "Si5 | 2.20 2.20 0.49 | 0.09 0.10 -0.03 | 0.00 0.01", "Si6 | 2.20 -0.49 -2.20 | 0.07 0.04 -0.07 | 0.00 0.00", "Si7 | -0.49 2.20 -2.20 | 0.03 0.10 -0.09 | 0.00 0.01"]}, "curves_in_HSE06": {"columns": "x | Q in u½Å | the cell's energy in eV above its own minimum, of Ta_Si(+1) | of Ta_Si(0). Brackets mark a point that the curve leaves out, as one charge's electrons are changing their state there or before it, and a dash one that wasn't obtained.", "points": ["-0.86 | -10.20 | 2.542 | –", "-0.63 | -7.52 | 1.392 | (1.691)", "-0.43 | -5.12 | 0.617 | 1.016", "-0.27 | -3.19 | 0.223 | 0.688", "0.00 | 0.00 | 0.000 | 0.508", "0.14 | 1.69 | 0.043 | 0.477", "0.29 | 3.39 | 0.137 | 0.423", "0.43 | 5.08 | 0.226 | 0.349", "0.57 | 6.77 | 0.261 | 0.252", "0.71 | 8.46 | 0.231 | 0.141", "0.86 | 10.16 | 0.169 | 0.042", "1.00 | 11.85 | 0.134 | 0.000", "1.27 | 15.05 | 0.335 | 0.212", "1.45 | 17.14 | 0.738 | 0.616", "1.66 | 19.65 | 1.535 | 1.395", "1.89 | 22.42 | 2.756 | 2.571"]}, "host_crystal": {"primitive_cell_Å": ["0.0000 2.7221 -2.7221", "-2.7221 -2.7221 0.0000", "0.0000 2.7221 2.7221"], "supercell_matrix": [[-3, -6, -3], [-3, 0, 3], [-3, 0, -3]], "nearest_image_Å": 16.3, "means_over_directions_in_HSE06": {"optical_permittivity": 11.22, "static_permittivity": 11.2}, "masses_of_one_band_and_valley_in_HSE06": {"electron": {"density_of_states": 0.32, "harmonic_mean": 0.26}, "hole": {"density_of_states": 0.57, "harmonic_mean": 0.22}}}, "notes_on_the_results": {"notes_with_values_in_HSE06_unless_they_name_another_method": ["In HSE06, DD-r²SCAN and r²SCAN the level stops moving along the line before it reaches the conduction band. An excited state, which an extended curve may follow, or other motions could still take it there, so this doesn't show that electrons are captured slowly.", "In HSE06, DD-r²SCAN and r²SCAN the level stops moving along the line before it reaches the valence band. An excited state, which an extended curve may follow, or other motions could still take it there, so this doesn't show that holes are captured slowly.", "In HSE06, DD-r²SCAN and r²SCAN a curve has a hump between the minima, so the straight line is a poor path, and its barriers, phonon energies and cross-sections may be far off.", "In HISS the two states didn't keep one localised orbital and their own minima along the line, so there are no curves."]}, "run_times": ["HSE06 relaxation and search for lower electronic states in our DFT code, 3 runs (216 atoms): 30 to 71 s each on one H200.", "HSE06 in our DFT code: both charges' relaxations, the points of both curves, and the searches for lower electronic states (216 atoms): 444 s on one H200.", "HSE06 relaxation of the perfect supercell, and band edges in the primitive cell, in our DFT code (216 atoms): 23 s on one H200.", "HSE06 electron–phonon couplings with the band edges in our DFT code (216 atoms): 78 s on one H200.", "DD-r²SCAN in our DFT code: both charges' relaxations, the points of both curves, and the searches for lower electronic states (216 atoms): 651 s on one H200.", "DD-r²SCAN relaxation of the perfect supercell, and band edges in the primitive cell, in our DFT code (216 atoms): 18 s on one H200.", "HISS in our DFT code: both charges' relaxations, the points of both curves, and the searches for lower electronic states (216 atoms): 432 s on one H200.", "HISS relaxation of the perfect supercell, and band edges in the primitive cell, in our DFT code (216 atoms): 29 s on one H100.", "r²SCAN in our DFT code: both charges' relaxations, the points of both curves, and the searches for lower electronic states (216 atoms): 2,987 s on 32 vCPUs (AMD EPYC).", "r²SCAN relaxation of the perfect supercell, and band edges in the primitive cell, in our DFT code (216 atoms): 31 s on 32 vCPUs (AMD EPYC)."]}